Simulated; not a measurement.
{"formula": "Al2Se2S", "space_group": "I4_1md", "property": "relaxed structure and formation energy", "method": {"name": "r²SCAN+rVV10", "program": "dft"}, "notes": ["A learned potential took the relaxation's first steps, and DFT finished it. No distortion of lower symmetry was looked for, except any that an order of spins or orbitals brings, so the crystal may be unstable against one.", "The hull is built from a list of measured and predicted phases of these elements, in the same method. Most of those were relaxed by a learned potential and then loosely by DFT, which in a few left the potential's cell as it was.", "The formation energy is relative to fcc Al, trigonal Se and orthorhombic S₈.", "Our list of phases has no other structure of this formula, so none was compared.", "The gap in r²SCAN+rVV10 is typically 20 to 30% too narrow, by our tests."], "structure": {"cell": {"a": 6.949, "c": 11.098}, "sites": [["Al", "8b", 0, 0.234, 0], ["Se", "8b", 0, 0.244, 0.2166], ["S", "4a", 0, 0, 0.6409]], "relaxed_in": "r²SCAN+rVV10", "before_relaxation": {"source": "a calculated one from the Open Quantum Materials Database", "space_group": "I4_1md", "cell": {"a": 7.023, "c": 11.324}, "sites": [["Al", "8b", 0, 0.2348, 0], ["Se", "8b", 0, 0.2445, 0.215], ["S", "4a", 0, 0, 0.6431]]}}, "values": {"formation_energy_eV_per_atom": -1.02, "energy_above_hull_meV_per_atom": 64, "cohesive_energy_eV_per_atom": 4.21, "band_gap_eV": 3.02, "gap_is_direct": true, "least_direct_gap_eV": 3.02, "density_g_per_cm3": 3.02, "volume_Å3_per_atom": 26.8, "magnetic_order": "none", "dimensions_of_bonding": 3, "is_polar": true, "nearest_neighbours_Å": {"Al–S": 2.21, "Al–Se": 2.4}, "neighbours": {"Al": "1 S at 2.21 Å and 3 Se (1 at 2.40 and 2 at 2.44 Å) [AlSSe₃ tetrahedron, angles 94 to 122°]", "Se": "3 Al (1 at 2.40 and 2 at 2.44 Å)", "S": "2 Al at 2.21 Å (114° apart)"}, "shortest_distances_of_other_pairs_Å": {"Al–Al": 3.25}, "lowest_mixture_of_other_formulas": [{"formula": "Al2Se3", "space_group": "Pnma", "share_of_atoms": 0.667, "formation_energy_eV_per_atom": -0.996, "structure_is_by_analogy": true}, {"formula": "Al2S3", "space_group": "I4_1/amd", "share_of_atoms": 0.333, "formation_energy_eV_per_atom": -1.26, "structure_is_from": "the Materials Project"}], "energy_above_that_mixture_meV_per_atom": 64}, "notes_on_the_results": {"notes": ["Through its 3 Se and 1 S, Al shares an edge with 1 Al, and corners with 5 Al (Al–S/Se–Al 100 to 114°).", "The Al₂Se₃ in the mixture lies 5 meV per atom below a measured form, which is in space group Cc (COD 2310488).", "The relaxed crystal is itself among the listed phases, one from OQMD.", "No moments survive from a start with parallel spins.", "The band gap is direct, at Γ."], "on_the_method": {"known_error": "On compounds with a large volume per atom in our tests, it missed measured formation enthalpies by 0.06 eV per atom and volumes by 1.7% on average. Its competing phases and elements may have used any of our builds. Put on one zero, their energies agreed within 0.13 meV per atom in nine of ten, but about one magnetic run in fifty ended in another state."}}, "run_times": {"relaxation_and_ground_state": ["The learned potential PET-MAD, first guess at the structure, which DFT may not use (10 atoms): 11 s on 4 vCPUs (AMD EPYC).", "r²SCAN+rVV10 single point, 2 runs (10 atoms): 11 s (144 k-points) and 12 s (32 k-points, spin-polarised) on 4 vCPUs (AMD EPYC).", "r²SCAN+rVV10 relaxation (10 atoms, 32 k-points, 6 steps): 19 s on 4 vCPUs (AMD EPYC).", "r²SCAN+rVV10 single point with band energies, 3 runs (10 atoms, 32 k-points): from 11 s (bands at 11 k-points) to 17 s (bands at 42 k-points) on 4 vCPUs (AMD EPYC), summing to 39 s.", "Together these used 6.1 vCPU-minutes."]}}